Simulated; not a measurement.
{"formula": "Ba2InSbTe5", "space_group": "Pnma", "property": "Bader charges", "method": {"name": "r²SCAN+rVV10, with Bader's analysis of the density", "program": "our DFT code", "known_error": "In our tests on over 100 crystals, our DFT code's and VASP's mean charges of an element differed by 0.01 e in the median, and by about 0.3 e at most, in perchlorates, where our DFT code's match a calculation with all the electrons."}, "notes": ["Sites are numbered by element in the order of the structure's list, and are given only where an element's atoms differ by 0.05 e or more.", "A Bader charge is not an oxidation state: in a salt it's usually smaller, and in an alloy it also counts how the atoms share the space.", "Our own script averages the atoms' charges, and gives any maximum of the density on a bond between two like atoms of a non-metal or metalloid to those atoms.", "The values leave out spin–orbit coupling.", "The remaining notes are on the crystal's structure and ground state.", "Without spin–orbit coupling, a narrow gap in r²SCAN+rVV10 of a compound of Sb, Te, Hg or Tl can be too wide as well as too narrow."], "structure": {"cell": {"a": 13.925, "b": 4.596, "c": 20.345}, "sites": [["Ba", "4c", 0.0509, 0.25, 0.1337], ["Ba", "4c", 0.4268, 0.25, 0.1251], ["In", "4c", 0.3228, 0.25, 0.8178], ["Sb", "4c", 0.2683, 0.25, 0.4655], ["Te", "4c", 0.092, 0.25, 0.9628], ["Te", "4c", 0.2595, 0.25, 0.6055], ["Te", "4c", 0.2904, 0.25, 0.2936], ["Te", "4c", 0.3965, 0.25, 0.9487], ["Te", "4c", 0.4992, 0.25, 0.7554]], "relaxed_in": "r²SCAN+rVV10", "starting_structure": "a measured one from the Crystallography Open Database"}, "values": {"mean_charges_e": {"Ba": 1.41, "In": 0.78, "Sb": 0.65, "Te": -0.85}, "charges_of_unlike_sites_e": {"Te1": -0.74, "Te2": -0.95, "Te3": -0.68, "Te4": -0.86, "Te5": -1.02}, "mean_basin_volumes_Å3": {"Ba": 28.6, "In": 23.4, "Sb": 26.4, "Te": 43.7}}, "ground_state": {"method": "r²SCAN+rVV10", "program": "our DFT code", "energy_above_hull_meV_per_atom": 0, "magnetic_order": "none"}, "run_times": {"this_property": ["Our DFT code, r²SCAN+rVV10 single point with Bader charges (36 atoms, 32 k-points): 82 s on 16 vCPUs (AMD EPYC)."]}}